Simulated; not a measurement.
{"formula": "NdCdTl", "space_group": "P6_3/mmc", "property": "phonon-limited electrical resistivity", "method": {"name": "An attempt at harmonic phonons and their coupling to each spin's electrons by linear response in PBEsol, without spin–orbit coupling", "program": "our DFT code", "known_error": "It leaves out magnons and disorder of the spins, and in our tests it gave 0.24 to 0.79 times the measured resistivities of seven magnets that are ordered at 300 K, and Fe's current a polarisation of 21%, against 77% measured in a film (arXiv:2412.20531), but no crystal in those tests has 4f moments."}, "notes": ["It's in PBEsol since we don't run r²SCAN's linear response on magnets.", "The remaining notes are on the crystal's structure and ground state.", "A real form can lie above another if it is made at high pressure or temperature. DFT can also misrank two forms, as r²SCAN puts rutile above anatase, and hcp Co above bcc.", "Nd is calculated as trivalent, with its 4f electrons held in the core, so their moment and levels are left out. Its PAW file is pslibrary's, regenerated with an added f projector that was set by agreement with VASP.", "The ground state's values with spin–orbit coupling are our DFT code's without it, plus the changes that VASP finds in r²SCAN, since our DFT code can't add it with our PAW files that hold 4f electrons in the core."], "caution": "The crystal's structure or ground state is in some doubt; see the notes after the results.", "structure": {"cell": {"a": 4.952, "c": 7.584}, "sites": [["Nd", "2a", 0, 0, 0], ["Cd", "2c", "1/3", "2/3", 0.25], ["Tl", "2d", "1/3", "2/3", 0.75]], "relaxed_in": "r²SCAN", "starting_structure": "a calculated one from the Materials Project"}, "values": {"resistivity_300K_microohm_cm": null}, "ground_state": {"method": "r²SCAN", "program": "our DFT code", "energy_above_hull_meV_per_atom": 54, "magnetic_order_without_4f_moments": "ferromagnetic", "kind_of_order_is_decided_in_this_method": false}, "notes_on_the_results": {"notes": ["No value is given. PBEsol loses its moments, so the response would be of another state than the ground state's. Either state may be the real one.", "The remaining notes are on the crystal's structure and ground state.", "The crystal lies 54 meV per atom above another structure of this formula, one from OQMD in space group P6_3mc.", "The magnetic order is undecided, since a rougher run with opposed spins, which are slight within the atomic spheres, ended near or below parallel spins and wasn't followed up. DFT often gives a metal weak moments, outside its 4f shells, that the real one lacks, so this one's may not be real. In the real crystal, ordered 4f spins can induce such weak moments, and set their order."]}, "run_times": {"this_property": ["Our DFT code, PBEsol single point, 3 runs (6 atoms): from 4 s (700 k-points) to 12 s (700 k-points, spin-polarised) on 4 vCPUs, summing to 24 s.", "Our DFT code, PBEsol relaxation (6 atoms, 320 k-points, 6 steps): 26 s on 4 vCPUs (Intel Xeon).", "Together these used 3.3 vCPU-minutes."]}}